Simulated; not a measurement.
{"formula": "MgGeAs2", "space_group": "I-42d", "property": "point defect", "of": {"defect": "Ge on Mg's site"}, "method": {"name": "DD-RSH-CAM supercell at one k-point, with the atoms relaxed from where r²SCAN left them after a search in PBEsol, and corrected for its size, with r²SCAN's changes of energy in a larger supercell of 96 atoms", "program": "VASP 6.6.1, with our DFT code for the band gap and the permittivities, and pydefect 0.10.1 for the correction", "known_error": "This sort of defect wasn't checked systematically, but donors' levels deeper than 0.1 eV were 0.4 eV from measured ones on average, and anion vacancies' 0.2 eV; those tests had no larger supercell and no relaxation in the hybrid."}, "notes": ["Charges from +2 to −4 were calculated, in a supercell of 48 atoms whose images lie 10.9 Å apart. There, at one mean-value k-point, away from Γ, VASP relaxed 24 defect structures with PBEsol, and then, with r²SCAN, the best at each charge that the defect held. A relaxation stops, often at its first step in the second functional, once it is predicted to gain under 4 meV more in the first or 8 meV in the second, and that gain is counted. One that runs out of steps may have up to 50 meV left. The size correction (after Kumagai and Oba) uses a static permittivity of 11.9 to 12.5 by axis.", "Only the nearest neighbours are listed, so longer bonds may be left out.", "The remaining notes are on the crystal's structure and ground state.", "The gap in r²SCAN is typically 20 to 30% too narrow, by our tests."], "caution": "Some of these results are doubtful; see the notes after them.", "values": {"host_band_gap_eV": 1.72, "stable_charges": [2, 1, 0], "transition_levels": [{"charges": "+2/+1", "above_valence_band_eV": 0.93, "below_conduction_band_eV": 0.79}, {"charges": "+1/0", "above_valence_band_eV": 1.17, "below_conduction_band_eV": 0.55}], "capture_of_a_carrier": {"charge_before": 1, "captures": "hole", "zero_phonon_line_eV": 0.93, "relaxation_energy_eV": 0.27, "mean_phonon_energy_meV": 22, "huang_rhys_factor": 11.9, "classical_barrier_to_nonradiative_capture_eV": 0.42, "emission_peak_if_radiative_eV": 0.67, "emission_width_at_300_K_eV": 0.28}}, "structure": {"cell": {"a": 5.962, "c": 11.097}, "sites": [["Mg", "4a", 0, 0, 0], ["Ge", "4b", 0, 0, 0.5], ["As", "8d", 0.2752, 0.25, 0.125]], "relaxed_in": "r²SCAN", "starting_structure": "a calculated one from the Materials Project"}, "ground_state": {"method": "r²SCAN", "program": "our DFT code", "energy_above_hull_meV_per_atom": 8, "magnetic_order": "none"}, "notes_on_the_results": {"notes": ["VASP then relaxed the perfect cell and seven of the defect's structures in DD-RSH-CAM, on the same lattice. The perfect cell's atoms moved by up to 0.03 Å, which gained 0.04 eV, and the defect's structures were given the same moves beforehand. The valence-band top is the perfect cell's highest level, moved by r²SCAN's step from its k-point to the true top. The gap of 1.72 eV is DD-RSH-CAM's by our DFT code on r²SCAN's structure, plus the 0.03 eV by which relaxing widened it at the cell's k-point. DD-RSH-CAM's share of exact exchange falls from 100% at short range to 10% at long range, which is the inverse of the crystal's electronic permittivity, and is half way between at 0.4 Å.", "With r²SCAN, VASP also relaxed the states that are stable or nearly so in a larger supercell, of 96 atoms whose images lie 13.8 Å apart, and corrected them likewise. That changed their energies by −0.02 eV at +2, +0.04 eV at +1, +0.11 eV at 0 and +0.08 eV at −1. DD-RSH-CAM wasn't run in that cell, and its energies at those charges are given the same changes.", "As the Fermi level rises through the gap, the defect's charge goes from +2 to +1, then 0. (+2/+1) lies 0.93 eV above the valence-band top and 0.79 eV below the conduction-band bottom. (+1/0) lies 1.17 eV above the valence-band top and 0.55 eV below the conduction-band bottom. No negative state was found to be stable in the gap (though the crossing (0/−1) lies only 0.18 eV inside the conduction band).", "Counting from the valence-band top, the study from r²SCAN's energies, in HSE06's gap of 1.5 eV, has (+2/+1) at 0.76 eV; (+1/0) at 1.01 eV. That puts (+2/+1) 0.75 eV and (+1/0) 0.50 eV below HSE06's conduction-band bottom.", "At a charge of +2, it has 4 As at 2.52 Å, where Mg had 4 As at 2.63 Å. At a charge of +1, with one unpaired electron and 55% of the atoms' spin on one Ge and two As, it has 4 As at 2.57 Å, where Mg had 4 As at 2.63 Å. At a charge of 0, it has 4 As at 2.56 to 2.62 Å, where Mg had 4 As at 2.63 Å, and lies 0.3 Å off the site.", "At a charge of −2 it can rearrange, but the best such structure that was found misses being stable by 0.33 eV where it comes nearest: it has 4 As at 2.44 to 2.91 Å, where Mg had 4 As at 2.63 Å, and lies 1.1 Å off the site, and one As atom has moved 1.8 Å towards the defect's site.", "The defect's own relaxation in DD-RSH-CAM gained 0.03 eV at +2, 0.01 eV at +1, 0.03 eV at 0, 0.03 eV at −1, 0.03 eV at −2, 0.05 eV at −3 and 0.04 eV at −4.", "At a charge of +1 the defect can capture a hole from the valence-band top, which frees 0.93 eV. The atoms then move, by 3.1 amu^½ Å in mass-weighted distance, and give 0.27 eV to phonons, so the emission peaks at 0.67 eV. Of that relaxation, 0.05 eV is the correction for the cell's size, mostly for the ions' polarisation beyond it. The motion and its forces are only those within the cell. By the forces that set off that motion, the phonons' mean energy is 22 meV, and so the Huang–Rhys factor is 12. That makes the band 0.18 eV wide at half its height in the cold, and 0.28 eV at 300 K. The two states' parabolas cross 0.42 eV up, which is the classical barrier to capture without light. Any error in DD-RSH-CAM's gap passes into these energies. Stiff modes rule the phonons' mean energy, so the Huang–Rhys factor is a lower bound. This hybrid's light wasn't checked against measurement.", "At a charge of −4 at least one starting structure didn't settle, or rearranged the whole cell, and is left out.", "The charge +1 is stable by only 0.12 eV, which is within this method's error, so it may not be stable at all."]}, "run_times": {"this_property": ["Our DFT code, r²SCAN DFPT permittivity and Born charges with their ground state (8 atoms, 147 k-points, 8×8×8 k-mesh for the density and further k-points of its own for the field's response): 40 s on 16 vCPUs (AMD EPYC).", "Our DFT code, RPA@r²SCAN dielectric matrix at one q-point with its ground state (8 atoms, 4 k-points, 823 empty bands, 150 eV screening cutoff): 15 s on 16 vCPUs (AMD EPYC).", "Our DFT code, DD-RSH-CAM single point (8 atoms, 75 k-points): 39 s on 16 vCPUs (AMD EPYC).", "Our DFT code, DD-RSH-CAM's screened stand-in single point with band energies (8 atoms, 75 k-points, bands at 5 k-points): 88 s on 16 vCPUs (AMD EPYC).", "Our DFT code, r²SCAN single point (8 atoms, 75 k-points): 8 s on 4 vCPUs (AMD EPYC).", "Our DFT code, HSE06 single point with band energies (8 atoms, 75 k-points, bands at 5 k-points): 66 s on 16 vCPUs (AMD EPYC).", "Our DFT code, r²SCAN single point with band energies (8 atoms, 5×5×5 k-mesh, bands at 4 k-points): 11 s on 4 vCPUs (AMD EPYC).", "Our DFT code, r²SCAN DFPT Γ-point phonons, permittivity and Born charges with their ground state (8 atoms, 147 k-points, 8×8×8 k-mesh for the density and further k-points of its own for the field's response): 7.6 min on 4 vCPUs (Intel Xeon Platinum 8259CL).", "pydefect, finite-size charge corrections, 37 runs: 2 to 3 s each on 4 vCPUs, summing to 96 s.", "Its runs, timed or not, include those on the perfect crystal, and the semilocal search for the defect's structures."]}}